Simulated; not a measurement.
{"formula": "PbHfGeO5", "space_group": "C2/c", "property": "Bader charges", "method": {"name": "r²SCAN, with Bader's analysis of the density", "program": "our DFT code", "known_error": "In our tests on over 100 crystals, our DFT code's and VASP's mean charges of an element differed by 0.01 e in the median, and by about 0.3 e at most, in perchlorates, where our DFT code's match a calculation with all the electrons."}, "notes": ["A Bader charge is not an oxidation state: in a salt it's usually smaller, and in an alloy it also counts how the atoms share the space.", "Our own script averages the atoms' charges, and gives any maximum of the density on a bond between two like atoms of a non-metal or metalloid to those atoms.", "The values leave out spin–orbit coupling.", "The remaining notes are on the crystal's structure and ground state.", "The gap in r²SCAN is typically 20 to 30% too narrow, by our tests.", "With spin–orbit coupling a gap in r²SCAN is usually too narrow, so it needn't be nearer the real one than the gap without."], "structure": {"cell": {"a": 7.032, "b": 9.385, "c": 7.572, "beta": 114.18}, "sites": [["Pb", "4e", 0, 0.3213, 0.25], ["Hf", "4a", 0, 0, 0], ["Ge", "4e", 0, 0.6828, 0.25], ["O", "4e", 0, 0.0743, 0.25], ["O", "8f", 0.0988, 0.208, 0.6154], ["O", "8f", 0.193, 0.4279, 0.9126]], "relaxed_in": "r²SCAN", "starting_structure": "a calculated one from the Alexandria database"}, "values": {"mean_charges_e": {"Pb": 1.47, "Hf": 2.76, "Ge": 2.47, "O": -1.34}, "mean_basin_volumes_Å3": {"Pb": 21.5, "Hf": 9.9, "Ge": 7.9, "O": 14.9}}, "ground_state": {"method": "r²SCAN", "program": "our DFT code", "energy_above_hull_meV_per_atom": 12, "magnetic_order": "none"}, "run_times": {"this_property": ["Our DFT code, r²SCAN single point with Bader charges (16 atoms, 180 k-points): 9 s on 16 vCPUs (Intel Xeon)."]}}